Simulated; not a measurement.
{"formula": "MgS", "space_group": "R3m", "property": "Seebeck coefficient against doping and temperature", "of": {"carriers": "holes"}, "method": {"name": "Boltzmann equation at a constant relaxation time, on r²SCAN's bands with spin–orbit coupling", "program": "The DFT code and BoltzTraP2 26.3.1", "known_error": "In our only tests with gaps over 1 eV in r²SCAN, on three oxides and TiCoSb, whose gaps reach 2.2 eV, it fell short of all 14 measured coefficients, typically by a third. Our checks add no k-points between the lines that a note describes, so a value can occasionally be off by several times what they show, above all where many bands cross near an edge, as in a supercell."}, "notes": ["Each mass is that of one parabolic band with as many holes and the same conductivity or Seebeck coefficient.", "The values without an axis are for grains of all orientations side by side.", "While one sign of carrier conducts, the coefficient depends on how the relaxation time changes with energy, and not on its length. The second set of values has scattering in proportion to the density of states, which in doped crystals missed measurements by more, nearly always falling short, and sometimes had the wrong sign.", "Doping only moves the Fermi level in the static crystal's bands, which is crude at 10²¹ per cm³. Phonon drag and polarons are left out, and whether the crystal can be so doped or so heated isn't calculated.", "The remaining notes are on the crystal's structure and ground state.", "The gap in r²SCAN is typically 20 to 30% too narrow, by our tests."], "structure": {"cell": {"a": 4.022, "c": 48.572}, "sites": [["Mg", "3a", 0, 0, 0], ["Mg", "3a", 0, 0, 0.1332], ["Mg", "3a", 0, 0, 0.2663], ["Mg", "3a", 0, 0, 0.3999], ["Mg", "3a", 0, 0, 0.5331], ["S", "3a", 0, 0, 0.0505], ["S", "3a", 0, 0, 0.1837], ["S", "3a", 0, 0, 0.317], ["S", "3a", 0, 0, 0.4505], ["S", "3a", 0, 0, 0.5836]], "relaxed_in": "r²SCAN", "starting_structure": "a calculated one from the Alexandria database"}, "values": {"net_doping_per_cm3": [1e+18, 1e+19, 1e+20, 1e+21], "seebeck_coefficient_microvolt_per_K": {"300 K": [573, 377, 198, 96], "600 K": [722, 524, 333, 177], "900 K": [809, 610, 415, 235]}, "seebeck_coefficient_with_scattering_by_density_of_states_microvolt_per_K": {"300 K": [494, 298, 115, 24], "600 K": [612, 414, 222, 80], "900 K": [693, 495, 300, 133]}, "seebeck_coefficient_by_axis_microvolt_per_K": {"a": {"300 K": [626, 430, 249, 125], "600 K": [772, 574, 379, 203], "900 K": [840, 642, 445, 255]}, "c": {"300 K": [549, 352, 169, 58], "600 K": [673, 476, 284, 135], "900 K": [761, 563, 368, 198]}}, "conductivity_over_relaxation_time_1e18_per_ohm_m_s": {"300 K": [0.017, 0.17, 1.5, 10], "600 K": [0.012, 0.12, 1.1, 9.6], "900 K": [0.0098, 0.098, 0.97, 9.1]}, "conductivity_over_relaxation_time_by_axis_1e18_per_ohm_m_s": {"a": {"300 K": [0.0081, 0.082, 0.82, 8.7], "600 K": [0.0086, 0.087, 0.87, 8.9], "900 K": [0.0088, 0.088, 0.88, 8.9]}, "c": {"300 K": [0.035, 0.35, 2.9, 13], "600 K": [0.018, 0.18, 1.6, 11], "900 K": [0.012, 0.12, 1.1, 9.4]}}, "fermi_level_below_the_valence_band_top_eV": {"300 K": [-0.11, -0.05, 0.02, 0.13], "600 K": [-0.29, -0.17, -0.05, 0.09], "900 K": [-0.51, -0.33, -0.15, 0.05]}, "conductivity_mass_in_electron_masses": {"300 K": [1.6, 1.7, 1.9, 2.8], "600 K": [2.4, 2.4, 2.5, 2.9], "900 K": [2.9, 2.9, 2.9, 3.1]}, "seebeck_mass_in_electron_masses": {"300 K": [1.9, 1.9, 2.0, 3.4], "600 K": [2.9, 3.0, 3.1, 3.9], "900 K": [3.8, 3.8, 3.9, 4.3]}, "highest_power_factor_over_relaxation_time_1e10_W_per_m_K2_s": {"300 K": 9.3, "600 K": 30, "900 K": 50}, "doping_at_that_power_factor_per_cm3": {"300 K": 1e+21, "600 K": 1e+21, "900 K": 1e+21}, "seebeck_coefficient_at_that_power_factor_microvolt_per_K": {"300 K": 96, "600 K": 177, "900 K": 235}, "with_a_coefficient_of_at_least_100_microvolt_per_K": {"highest_power_factor_over_relaxation_time_1e10_W_per_m_K2_s": {"300 K": 8.9}, "doping_at_that_power_factor_per_cm3": {"300 K": 9e+20}, "seebeck_coefficient_at_that_power_factor_microvolt_per_K": {"300 K": 100}}, "gap_of_these_bands_eV": 4.13}, "ground_state": {"method": "r²SCAN", "program": "dft", "energy_above_hull_meV_per_atom": 24, "magnetic_order": "none"}, "notes_on_the_results": {"notes": ["The bands have a gap of 4.13 eV, against a gap of 4.15 eV without spin–orbit coupling.", "The sums count the calculated bands' states within 1.2 eV of the band edges, with BoltzTraP2's limit on the Fermi function's argument (fd._FD_XMAX) set to 60. For the second set, our script finds the mean squared velocity at each energy in bins of 0.005 meV, on up to eight randomly shifted k-meshes.", "BoltzTraP2 interpolated the bands from 652 k-points that symmetry leaves distinct, and misses further points near the edges by about 1 meV. The crystal's lattice planes lie up to 16.2 Å apart, so each k-point near a band edge was put on a line of 16 across the zone, at right angles to those planes. As a check, the sums were repeated with lines of half as many, and with a Fourier series that is smoother from one line to the next, each time with other random shifts. That changes the given tables of Seebeck coefficients and conductivities by 5% or less, with a coefficient's size taken as at least 86 μV/K and at most 500.", "The highest power factor is sought among the dopings of 10¹⁷ to 10²¹ per cm³ that give the coefficient the carriers' own sign, and leave the Fermi level within 0.5 eV of the gap. At 300, 600 and 900 K it is still rising at one of those limits. At 300 K its coefficient is under 100 μV/K in size, so the carriers' own conduction of heat would leave a poor thermoelectric.", "The remaining notes are on the crystal's structure and ground state.", "The crystal lies 24 meV per atom above another structure of this formula, a measured one (COD 9008672) in space group Fm-3m."]}, "run_times": {"this_property": ["r²SCAN+SOC single point with band energies, 3 runs (10 atoms, 49 k-points): from 9 s (bands at 21 k-points) to 13 s (bands at 24 k-points) on 16 vCPUs (AMD EPYC), summing to 33 s.", "r²SCAN+SOC single point with band energies, 3 runs (10 atoms, 49 k-points): from 43 s (bands at 196 k-points) to 67 s (bands at 195 k-points) on 16 vCPUs (Intel Xeon), summing to 2.7 min.", "BoltzTraP2, band interpolation and Boltzmann transport, 3 runs (10 atoms, 30 bands): from 37 s (332 irreducible k-points) to 81 s (652 irreducible k-points) on 4 vCPUs (AMD EPYC), summing to 3.1 min.", "Together these used 64 vCPU-minutes."]}}